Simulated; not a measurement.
{"formula": "TmCrO3", "space_group": "Pnma", "property": "infrared spectrum", "method": {"name": "r²SCAN+U (U = 1 eV on Cr), from the harmonic vibrations at Γ and the Born charges, with those charges from Berry phases, and with the electronic permittivity in HSE06", "program": "our DFT code", "known_error": "In our tests of r²SCAN on 200 measured infrared and Raman lines of 41 crystals, half of the frequencies were within 1.6% and nine in ten within 7%, soft ones worst, but no intensity was compared with a measurement; none of those tests used our PAW files with 4f in the core or was on a magnet."}, "notes": ["By symmetry, the optical modes are 7Ag + 5B1g + 7B2g + 5B3g, seen in Raman spectra alone; 9B1u + 7B2u + 9B3u, seen in infrared spectra alone; and 8Au, seen in neither.", "Only a few kinds of bond are examined in naming a mode's motion, so it may also stretch others.", "The lines are at their harmonic, transverse frequencies. Stability away from Γ wasn't calculated. Intensities are areas, averaged over directions and for a mole of the formula as it's written. A relative one has the largest as 100, and is null where symmetry forbids the line. Brackets give the direction of the field that is absorbed. Only the main shares of the kinetic energy are given.", "The remaining notes are on the crystal's structure and ground state.", "Tm is calculated as trivalent, with its 4f electrons held in the core, so their moment and levels are left out. Its PAW file is pslibrary's, regenerated with an added f projector that was set by agreement with VASP.", "Tm's empty 4f level may really lie below the conduction band, and narrow the gap.", "In our tests on oxides, the gap in r²SCAN with a U missed measured ones by 0.5 eV on average, and was about as often too wide as too narrow.", "r²SCAN+U can choose the wrong magnetic order, or give one to a crystal that really has none."], "caution": "Some of these results are doubtful; see the notes after them.", "values": {"infrared_active_lines": 25, "strongest_line_cm-1": 486, "its_intensity_km_per_mol": 591, "total_intensity_km_per_mol": 4243, "highest_polar_longitudinal_frequency_cm-1": 738, "lines": [{"frequency_cm-1": 83, "symmetry": "Au", "relative_intensity": null, "raman_active": false, "kinetic_energy": "Tm 84%"}, {"frequency_cm-1": 110, "symmetry": "B2g", "relative_intensity": null, "raman_active": true, "kinetic_energy": "Tm 97%"}, {"frequency_cm-1": 114, "symmetry": "Ag", "relative_intensity": null, "raman_active": true, "kinetic_energy": "Tm 98%"}, {"frequency_cm-1": 120, "symmetry": "B3u (∥ a)", "relative_intensity": 0, "raman_active": false, "kinetic_energy": "Tm 87%"}, {"frequency_cm-1": 121, "symmetry": "B3g", "relative_intensity": null, "raman_active": true, "kinetic_energy": "Tm 95%"}, {"frequency_cm-1": 134, "symmetry": "B1g", "relative_intensity": null, "raman_active": true, "kinetic_energy": "Tm 83%, O 17%"}, {"frequency_cm-1": 136, "symmetry": "B1u (∥ c)", "relative_intensity": 0, "raman_active": false, "kinetic_energy": "Tm 88%"}, {"frequency_cm-1": 138, "symmetry": "Ag", "relative_intensity": null, "raman_active": true, "kinetic_energy": "Tm 92%"}, {"frequency_cm-1": 165, "symmetry": "B2u (∥ b)", "relative_intensity": 34, "raman_active": false, "kinetic_energy": "O 48%, Tm 28%, Cr 24%"}, {"frequency_cm-1": 167, "symmetry": "B2g", "relative_intensity": null, "raman_active": true, "kinetic_energy": "Tm 99%"}, {"frequency_cm-1": 184, "symmetry": "B1u (∥ c)", "relative_intensity": 35, "raman_active": false, "kinetic_energy": "O 35%, Tm 34%, Cr 31%"}, {"frequency_cm-1": 184, "symmetry": "Au", "relative_intensity": null, "raman_active": false, "kinetic_energy": "O 43%, Cr 42%"}, {"frequency_cm-1": 208, "symmetry": "B2u (∥ b)", "relative_intensity": 1, "raman_active": false, "kinetic_energy": "Cr 70%, O 23%"}, {"frequency_cm-1": 214, "symmetry": "B3u (∥ a)", "relative_intensity": 22, "raman_active": false, "kinetic_energy": "Cr 41%, Tm 36%, O 23%"}, {"frequency_cm-1": 257, "symmetry": "Au", "relative_intensity": null, "raman_active": false, "kinetic_energy": "Cr 83%, O 17%"}, {"frequency_cm-1": 263, "symmetry": "B1g", "relative_intensity": null, "raman_active": true, "kinetic_energy": "O 89%"}, {"frequency_cm-1": 284, "symmetry": "Ag", "relative_intensity": null, "raman_active": true, "kinetic_energy": "O 92%"}, {"frequency_cm-1": 290, "symmetry": "B3u (∥ a)", "relative_intensity": 5, "raman_active": false, "kinetic_energy": "Cr 61%, O 38%"}, {"frequency_cm-1": 297, "symmetry": "Au", "relative_intensity": null, "raman_active": false, "kinetic_energy": "O 72%, Cr 28%"}, {"frequency_cm-1": 324, "symmetry": "B3u (∥ a)", "relative_intensity": 0, "raman_active": false, "kinetic_energy": "O 58%, Cr 34%"}, {"frequency_cm-1": 324, "symmetry": "B3g", "relative_intensity": null, "raman_active": true, "kinetic_energy": "O 95%"}, {"frequency_cm-1": 335, "symmetry": "B1u (∥ c)", "relative_intensity": 3, "raman_active": false, "kinetic_energy": "Cr 76%, O 17%"}, {"frequency_cm-1": 339, "symmetry": "B1u (∥ c)", "relative_intensity": 25, "raman_active": false, "kinetic_energy": "O 77%, Cr 22%"}, {"frequency_cm-1": 341, "symmetry": "B2g", "relative_intensity": null, "raman_active": true, "kinetic_energy": "O 98%"}, {"frequency_cm-1": 352, "symmetry": "B2u (∥ b)", "relative_intensity": 32, "raman_active": false, "kinetic_energy": "Cr 59%, O 41%"}, {"frequency_cm-1": 354, "symmetry": "Ag", "relative_intensity": null, "raman_active": true, "kinetic_energy": "O 99%"}, {"frequency_cm-1": 371, "symmetry": "B2u (∥ b)", "relative_intensity": 0, "raman_active": false, "kinetic_energy": "Cr 83%, O 15%"}, {"frequency_cm-1": 376, "symmetry": "Au", "relative_intensity": null, "raman_active": false, "kinetic_energy": "Cr 93%"}, {"frequency_cm-1": 377, "symmetry": "B1u (∥ c)", "relative_intensity": 3, "raman_active": false, "kinetic_energy": "Cr 58%, O 38%"}, {"frequency_cm-1": 385, "symmetry": "B3u (∥ a)", "relative_intensity": 7, "raman_active": false, "kinetic_energy": "O 55%, Cr 41%"}, {"frequency_cm-1": 389, "symmetry": "B2g", "relative_intensity": null, "raman_active": true, "kinetic_energy": "O 99%"}, {"frequency_cm-1": 412, "symmetry": "B1g", "relative_intensity": null, "raman_active": true, "kinetic_energy": "O 95%"}, {"frequency_cm-1": 414, "symmetry": "B3u (∥ a)", "relative_intensity": 94, "raman_active": false, "kinetic_energy": "O 54%, Cr 45%"}, {"frequency_cm-1": 435, "symmetry": "B1u (∥ c)", "relative_intensity": 25, "raman_active": false, "kinetic_energy": "Cr 54%, O 44%", "motion": "stretches Cr–O"}, {"frequency_cm-1": 444, "symmetry": "Au", "relative_intensity": null, "raman_active": false, "kinetic_energy": "O 77%, Cr 22%"}, {"frequency_cm-1": 448, "symmetry": "Ag", "relative_intensity": null, "raman_active": true, "kinetic_energy": "O 98%"}, {"frequency_cm-1": 461, "symmetry": "B2u (∥ b)", "relative_intensity": 78, "raman_active": false, "kinetic_energy": "O 79%, Cr 20%"}, {"frequency_cm-1": 486, "symmetry": "B1u (∥ c)", "relative_intensity": 100, "raman_active": false, "kinetic_energy": "O 77%, Cr 23%", "motion": "stretches Cr–O"}, {"frequency_cm-1": 490, "symmetry": "B3g", "relative_intensity": null, "raman_active": true, "kinetic_energy": "O 100%"}, {"frequency_cm-1": 506, "symmetry": "B3u (∥ a)", "relative_intensity": 65, "raman_active": false, "kinetic_energy": "O 81%, Cr 19%", "motion": "stretches Cr–O"}, {"frequency_cm-1": 506, "symmetry": "Ag", "relative_intensity": null, "raman_active": true, "kinetic_energy": "O 100%"}, {"frequency_cm-1": 514, "symmetry": "B2g", "relative_intensity": null, "raman_active": true, "kinetic_energy": "O 99%"}, {"frequency_cm-1": 535, "symmetry": "B2u (∥ b)", "relative_intensity": 0, "raman_active": false, "kinetic_energy": "O 87%", "motion": "stretches Cr–O"}, {"frequency_cm-1": 544, "symmetry": "Au", "relative_intensity": null, "raman_active": false, "kinetic_energy": "O 84%, Cr 16%", "motion": "stretches Cr–O"}, {"frequency_cm-1": 548, "symmetry": "B1u (∥ c)", "relative_intensity": 0, "raman_active": false, "kinetic_energy": "O 98%"}, {"frequency_cm-1": 557, "symmetry": "B3u (∥ a)", "relative_intensity": 50, "raman_active": false, "kinetic_energy": "O 92%", "motion": "stretches Cr–O"}, {"frequency_cm-1": 562, "symmetry": "B2g", "relative_intensity": null, "raman_active": true, "kinetic_energy": "O 100%"}, {"frequency_cm-1": 563, "symmetry": "B2u (∥ b)", "relative_intensity": 77, "raman_active": false, "kinetic_energy": "O 89%", "motion": "stretches Cr–O"}, {"frequency_cm-1": 563, "symmetry": "Au", "relative_intensity": null, "raman_active": false, "kinetic_energy": "O 90%", "motion": "stretches Cr–O"}, {"frequency_cm-1": 567, "symmetry": "B1g", "relative_intensity": null, "raman_active": true, "kinetic_energy": "O 100%", "motion": "stretches Cr–O"}, {"frequency_cm-1": 572, "symmetry": "B3g", "relative_intensity": null, "raman_active": true, "kinetic_energy": "O 100%", "motion": "stretches Cr–O"}, {"frequency_cm-1": 578, "symmetry": "Ag", "relative_intensity": null, "raman_active": true, "kinetic_energy": "O 100%", "motion": "stretches Cr–O"}, {"frequency_cm-1": 579, "symmetry": "B3u (∥ a)", "relative_intensity": 14, "raman_active": false, "kinetic_energy": "O 77%, Cr 22%"}, {"frequency_cm-1": 582, "symmetry": "B1u (∥ c)", "relative_intensity": 45, "raman_active": false, "kinetic_energy": "O 94%", "motion": "stretches Cr–O"}, {"frequency_cm-1": 676, "symmetry": "B1g", "relative_intensity": null, "raman_active": true, "kinetic_energy": "O 99%", "motion": "stretches Cr–O"}, {"frequency_cm-1": 692, "symmetry": "B2g", "relative_intensity": null, "raman_active": true, "kinetic_energy": "O 100%", "motion": "stretches Cr–O"}, {"frequency_cm-1": 707, "symmetry": "B3g", "relative_intensity": null, "raman_active": true, "kinetic_energy": "O 100%", "motion": "stretches Cr–O"}]}, "structure": {"cell": {"a": 5.503, "b": 7.476, "c": 5.169}, "sites": [["Tm", "4c", 0.072, 0.25, 0.4791], ["Cr", "4a", 0, 0, 0], ["O", "4c", 0.4578, 0.25, 0.6168], ["O", "8d", 0.1955, 0.5589, 0.6896]], "relaxed_in": "r²SCAN+U (U = 1 eV on Cr)", "starting_structure": "a calculated one from the Materials Project"}, "ground_state": {"method": "r²SCAN+U", "program": "our DFT code", "energy_above_hull_meV_per_atom": 0, "magnetic_order_without_4f_moments": "antiferromagnetic"}, "notes_on_the_results": {"notes": ["The field's k-mesh was a little too coarse. So HSE06's response is corrected by half of the change that PBEsol+U shows from that mesh to a converged one, since HSE06's electronic permittivity changed by about that share in our tests. Uncorrected, the mean electronic permittivity is 4.54. In our tests HSE06's electronic permittivity was 5% below the measured one in MnO, and 7 to 25% below PBEsol+U's in four oxides.", "The second strongest line, at 414 cm⁻¹, is 94% as strong as the strongest, so a small error could make them change places.", "The Born charges, as means over directions and each element's atoms, are 3.84 for Tm, 3.34 for Cr and −2.39 for O. A line's dipole needn't follow from the mean Born charges, since their principal values run from −3.27 to −1.63 for O.", "The remaining notes are on the crystal's structure and ground state.", "Learned potentials relaxed some other structures of this formula and put them higher, and DFT didn't calculate them, so one may still be lower."]}, "run_times": {"this_property": ["Our DFT code, r²SCAN+U finite-difference Γ-point phonons with their ground state (20 atoms, 54 k-points, spin-polarised): 9.4 min on 16 vCPUs (AMD EPYC).", "Our DFT code, r²SCAN+U single point with Berry-phase polarisation (20 atoms, 60 k-points, spin-polarised): 22 s on 4 vCPUs (AMD EPYC).", "Our DFT code, r²SCAN+U single point with Berry-phase polarisation, 17 runs (20 atoms, 60 k-points, spin-polarised): 16 to 24 s each on 16 vCPUs (AMD EPYC), summing to 5.3 min.", "Our DFT code, HSE06 single point (20 atoms, 18 k-points, spin-polarised): 93 s on 16 vCPUs (AMD EPYC).", "Our DFT code, HSE06 DFPT permittivity and Born charges with their ground state (20 atoms, 18 k-points, spin-polarised): 13 min on 16 vCPUs (AMD EPYC).", "Our DFT code, PBEsol+U single point (20 atoms, 54 k-points, spin-polarised): 28 s on 4 vCPUs (AMD EPYC).", "Our DFT code, PBEsol+U single point (20 atoms, 200 k-points, spin-polarised): 18 s on 16 vCPUs (AMD EPYC).", "Our DFT code, PBEsol+U single point with band energies, 2 runs (20 atoms, 200 k-points, spin-polarised): 30 s (bands at 101 k-points) and 32 s (bands at 56 k-points) on 16 vCPUs.", "Our DFT code, PBEsol+U DFPT permittivity and Born charges with their ground state, 2 runs (20 atoms, spin-polarised): 54 s (18 k-points) and 4.7 min (72 k-points, 288-point k-mesh for the field's response in a reduced basis) on 16 vCPUs (AMD EPYC).", "Together these used 9.7 vCPU-hours."]}}